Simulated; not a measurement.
{"formula": "Li3SnV4O12", "space_group": "P1", "property": "orbital make-up of the electronic states", "method": {"name": "r²SCAN+U (U = 1 eV on V), with Löwdin's projections of the states", "program": "our DFT code", "known_error": "In our tests on eleven compounds of Cr to Ni, VASP's U, which acts on other orbitals than our DFT code's, gave the d states 1 to 9 points more of the valence edge, in one made the lowest empty state another band's, and moved the d states' centre up by up to 0.4 eV and the anion's p down by up to 0.6 in the five where those were compared, while another choice of orbitals often changes a share by 10 to 60% of itself."}, "notes": ["Our DFT code projects the states on free atoms' orbitals, made orthogonal by Löwdin's method, and our own script averages over energy, so counts and shares are approximate.", "A shell's centre is the mean energy of the middle 80% of its filled states, over all its element's atoms, and its marks are the means around their 10% and 90% points. Its count includes its share of the bonds, so a formally empty shell has one too.", "What a shell has below the lowest energy that is counted, as in the 2s bands of N, O and F, is left out, so its count can be short.", "Energies are from the valence-band top, and states are counted down to −12 eV, or −17 for Sn 5s. A shell may have gaps between its marks, so its centre is a mean and needn't be a level. Weight in a distant band can pull a mark far out, and the centre too.", "The U lowers the filled states of the shell that it acts on and raises the empty ones, so these figures depend on its size.", "The shares of the highest filled and the lowest empty state are means over any states that are degenerate with them. Those within 0.3 eV can differ, since a flatter band nearby can outweigh that state.", "The rest of the states lies in shells that aren't named, such as most elements' outer s, or in no orbital, as between the atoms. Most metals' empty p shells aren't projected on, so their neighbours' counts and shares take in part of that weight.", "These states are calculated without spin–orbit coupling, which would split Sn 5p.", "The remaining notes are on the crystal's structure and ground state.", "r²SCAN+U can choose the wrong magnetic order, or give one to a crystal that really has none.", "A U can give moments to a compound with one d electron that really has none, as it does the metal SrVO₃, and VO₂, whose ions really pair."], "caution": "The crystal's structure or ground state is in some doubt; see the notes after the results.", "structure": {"cell": {"a": 5.059, "b": 5.401, "c": 7.284, "alpha": 84.9, "beta": 89.52, "gamma": 89.54}, "sites": [["Li", "1a", 0, 0, 0], ["Li", "1a", 0.0041, 0.0019, 0.4993], ["Li", "1a", 0.4875, 0.4782, 0.4984], ["Sn", "1a", 0.4983, 0.4848, 0.9986], ["V", "1a", 0.0115, 0.576, 0.7713], ["V", "1a", 0.4732, 0.0351, 0.3023], ["V", "1a", 0.5201, 0.0648, 0.7801], ["V", "1a", 0.9785, 0.5527, 0.2981], ["O", "1a", 0.1126, 0.6086, 0.5467], ["O", "1a", 0.1874, 0.9068, 0.2444], ["O", "1a", 0.2013, 0.2911, 0.866], ["O", "1a", 0.3009, 0.7799, 0.8702], ["O", "1a", 0.3209, 0.4146, 0.2443], ["O", "1a", 0.381, 0.0987, 0.5359], ["O", "1a", 0.6135, 0.1117, 0.0585], ["O", "1a", 0.677, 0.4081, 0.7468], ["O", "1a", 0.6817, 0.7888, 0.3568], ["O", "1a", 0.8024, 0.9088, 0.7379], ["O", "1a", 0.8166, 0.2927, 0.364], ["O", "1a", 0.8655, 0.6105, 0.0452]], "relaxed_in": "r²SCAN+U (U = 1 eV on V)", "starting_structure": "a calculated one from the Alexandria database"}, "values": {"filled_shells": {"Sn 5s": {"electrons_per_atom": 0.6, "centre_eV": -7.52, "lower_mark_eV": -7.9, "upper_mark_eV": -3.9}, "Sn 5p": {"electrons_per_atom": 0.8, "centre_eV": -5.29, "lower_mark_eV": -6.3, "upper_mark_eV": -3.0}, "V 3d": {"electrons_per_atom": 2.9, "centre_eV": -4.05, "lower_mark_eV": -6.1, "upper_mark_eV": -0.3}, "O 2p": {"electrons_per_atom": 4.9, "centre_eV": -3.9, "lower_mark_eV": -6.0, "upper_mark_eV": -2.1}}, "shares_within_0.3_eV_of_the_valence_band_top_percent": {"V 3d": 69, "O 2p": 28, "the rest": 2}, "shares_within_0.3_eV_of_the_conduction_band_bottom_percent": {"V 3d": 78, "O 2p": 19, "the rest": 3}, "shares_of_the_highest_filled_state_percent": {"V 3d": 67, "O 2p": 30, "the rest": 2}, "shares_of_the_lowest_empty_state_percent": {"V 3d": 79, "O 2p": 17, "the rest": 4}, "other_spins_edge_below_the_valence_band_top_eV": 1.71, "other_spins_edge_above_the_conduction_band_bottom_eV": 0.33, "top_and_bottom_have_opposite_spins": false}, "ground_state": {"method": "r²SCAN+U", "program": "our DFT code", "energy_above_hull_meV_per_atom": 67, "magnetic_order": "ferromagnetic"}, "notes_on_the_results": {"notes": ["The remaining notes are on the crystal's structure and ground state.", "The electrons with a U may settle in several states, and this is the lowest that a search found in this cell."]}, "run_times": {"this_property": ["Our DFT code, r²SCAN+U single point with density of states (20 atoms, 100 k-points, 968-point k-mesh for the density of states, spin-polarised): 4.7 min on 16 vCPUs (Intel Xeon)."]}}